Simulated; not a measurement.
{"formula": "Ca2CoWO6", "space_group": "P2_1/c", "property": "relaxed structure and formation energy", "method": {"name": "r²SCAN+U (U = 2.3 eV on Co and 3 eV on W)", "program": "dft", "known_error": "On oxides and halides with a U in our tests, it missed measured formation enthalpies by 0.03 eV per atom and volumes by 1% on average. Its competing phases and elements may have used any of our builds. Put on one zero, their energies agreed within 0.13 meV per atom in nine of ten, but about one magnetic run in fifty ended in another state."}, "notes": ["A learned potential took the relaxation's first steps, and DFT finished it. No distortion of lower symmetry was looked for, except any that an order of spins or orbitals brings, so the crystal may be unstable against one.", "The values with spin–orbit coupling rest on a further run, with no atom moved and the spins started along c. All the others leave it out.", "The hull is built from a list of measured and predicted phases of these elements, in the same method. Most of those were relaxed by a learned potential and then loosely by DFT, which in a few left the potential's cell as it was.", "The energies of the metals with a U, and of O₂, F₂ and Cl₂, each have a shift that is fitted to measured formation enthalpies.", "A label such as O1 counts that element's sites, in the structure's order.", "The formation energy is relative to fcc Ca, Co's fitted energy, W's fitted energy and O₂'s fitted energy.", "Its gap is called direct or indirect in the zone of the magnetic cell, which is twice as large as the crystal's primitive cell and folds its bands.", "The formation energy isn't corrected for spin–orbit coupling.", "In our tests on oxides, the gap in r²SCAN with a U missed measured ones by 0.5 eV on average, and was about as often too wide as too narrow.", "r²SCAN+U can choose the wrong magnetic order, or give one to a crystal that really has none."], "caution": "Some of these results are doubtful; see the notes after them.", "structure": {"cell": {"a": 5.405, "b": 5.592, "c": 9.391, "beta": 124.8}, "sites": [["Ca", "4e", 0.2335, 0.0557, 0.7474], ["Co", "2a", 0, 0, 0], ["W", "2d", 0.5, 0, 0.5], ["O", "4e", 0.1678, 0.1923, 0.455], ["O", "4e", 0.2596, 0.7173, 0.4468], ["O", "4e", 0.3554, 0.0319, 0.2608]], "relaxed_in": "r²SCAN+U (U = 2.3 eV on Co and 3 eV on W)", "before_relaxation": {"source": "a measured one from the Crystallography Open Database", "space_group": "P2_1/c", "cell": {"a": 5.425, "b": 5.58, "c": 9.411, "beta": 124.95}, "sites": [["Ca", "4e", 0.2371, 0.0508, 0.7479], ["Co", "2a", 0, 0, 0], ["W", "2d", 0.5, 0, 0.5], ["O", "4e", 0.1702, 0.1908, 0.457], ["O", "4e", 0.262, 0.7174, 0.4504], ["O", "4e", 0.348, 0.0288, 0.2588]]}}, "values": {"formation_energy_eV_per_atom": -2.634, "energy_above_hull_meV_per_atom": 0, "band_gap_eV": 2.87, "gap_is_direct": false, "least_direct_gap_eV": 2.89, "density_g_per_cm3": 5.97, "volume_Å3_per_atom": 11.65, "magnetic_order": "antiferromagnetic", "kind_of_order_is_decided_in_this_method": true, "net_moment_μB_per_formula_unit": 0.0, "band_gap_with_spin_orbit_eV": 2.78, "dimensions_of_bonding": 3, "is_polar": false, "nearest_neighbours_Å": {"W–O": 1.92, "Co–O": 2.09, "Ca–O": 2.32}, "neighbours": {"Ca": "8 O at 2.32 to 2.75 Å [1 more O at 3.18 Å]", "Co": "6 O (2 at 2.09, 2 at 2.10 and 2 at 2.12 Å) [CoO₆ octahedron]", "W": "6 O at 1.92 Å [WO₆ octahedron]", "O1": "1 W at 1.92 Å, 1 Co at 2.10 Å (W–O–Co 151°) and 3 Ca (1 at 2.35, 1 at 2.59 and 1 at 2.67 Å)", "O2": "1 W at 1.92 Å, 1 Co at 2.12 Å and 3 Ca (1 at 2.36, 1 at 2.55 and 1 at 2.75 Å)", "O3": "1 W at 1.92 Å, 1 Co at 2.09 Å and 2 Ca at 2.32 and 2.38 Å"}, "shortest_distances_of_other_pairs_Å": {"Ca–Co": 3.13, "Ca–W": 3.16, "Ca–Ca": 3.79, "Co–W": 3.86}, "lowest_mixture_of_other_formulas": [{"formula": "Ca3WO6", "space_group": "R-3", "share_of_atoms": 0.5, "formation_energy_eV_per_atom": -3.064, "structure_is_from": "the Materials Project"}, {"formula": "CaWO4", "space_group": "I4_1/a", "share_of_atoms": 0.3, "formation_energy_eV_per_atom": -2.815, "structure_is_from": "the Materials Project"}, {"formula": "CoO", "space_group": "P6_3mc", "share_of_atoms": 0.2, "formation_energy_eV_per_atom": -1.233, "structure_is_from": "the Materials Project"}], "energy_above_that_mixture_meV_per_atom": -11}, "measured": ["Measured at an unlisted temperature: a = 5.425 Å, b = 5.580 Å, c = 9.411 Å and β = 124.95° (Zeitschrift für Naturforschung B 58, 127, 2003; COD 7222332). The relaxed volume is 0.2% smaller. In the measured cell, the relaxed fractional coordinates put every atom within 0.04 Å of its measured place.", "Measured: volume 11.67 Å³/atom (diffraction)."], "notes_on_the_results": {"notes": ["Through its 8 O, Ca shares faces with 1 Co and 1 W, edges with 4 Ca, 2 Co and 2 W, and corners with 6 Ca, 1 Co and 1 W. Through its 6 O, Co shares faces with 2 Ca, edges with 4 Ca, and corners with 2 Ca and 6 W. Through its 6 O, W shares faces with 2 Ca, edges with 4 Ca, and corners with 2 Ca and 6 Co.", "The Ca₃WO₆ in the mixture lies 8 meV per atom below a measured form, which is in space group P2_1/c (COD 1563081).", "The CoO in the mixture lies 4 meV per atom below its usual form, which is in space group Fm-3m (COD 1533087).", "Another structure of this formula, one from the Materials Project in space group C2/m, lies 25 meV per atom above the crystal.", "Occupations of the d shells' natural orbitals, out of 1 for each spin, with U = 2.3 eV on Co and 3 eV on W: Co, majority 1.00 × 2, 0.99 × 3 and minority 0.99, 0.98, 0.12, 0.11, 0.04; W, 0.40 × 2, 0.36, 0.35, 0.34 in both spins.", "The electrons with a U may settle in several states, and this is the lowest that a search found in this cell."]}, "run_times": {"relaxation_and_ground_state": ["r²SCAN+U single point, 10 runs: from 11 s (20 atoms, 36 k-points, light settings) to 31 s (40 atoms, 12 k-points, spin-polarised, light settings) on 4 vCPUs (AMD EPYC), summing to 3.9 min.", "r²SCAN+U single point, 10 runs (spin-polarised): from 8 s (20 atoms, 36 k-points, light settings) to 58 s (40 atoms, 96 k-points) on 16 vCPUs, summing to 4.7 min.", "r²SCAN+U search for the lowest filling of the orbitals, 2 runs (spin-polarised, light settings): 42 s (40 atoms, 9 k-points) and 4.0 min (20 atoms, 12 k-points) on 4 vCPUs (AMD EPYC).", "r²SCAN+U relaxation (20 atoms, 36 k-points, spin-polarised, 5 steps): 12 s on 16 vCPUs (AMD EPYC).", "r²SCAN+U single point with band energies, 3 runs (40 atoms, spin-polarised): from 22 s (18 k-points, bands at 13 k-points) to 1.9 min (96 k-points, bands at 72 k-points) on 16 vCPUs (AMD EPYC), summing to 3.2 min.", "r²SCAN+U+SOC single point with band energies (40 atoms, 18 k-points, bands at 13 k-points): 5.4 min on 16 vCPUs (AMD EPYC).", "Together these used 4.2 vCPU-hours."]}}